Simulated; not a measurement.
{"film": "amorphous Ga–Zn oxide (Ga:Zn = 1:1)", "defect": "none", "method": "Plane-wave PAW DFT in VASP 6.6.1, with the potentials In_d, Ga_d_GW, Zn, O and H, at 450 eV, in a periodic amorphous cell of about 72 metal atoms, made self-consistent at the one k-point (¼, ¼, ¼). Each run begins with a rough one in PBEsol, which in a charged cell gives a BRMIX warning, as it starts from neutral atoms. Every run is a single point at a structure that r²SCAN relaxed in our DFT code, in a cell that a learned potential had quenched. r²SCAN and LAK are meta-GGAs, and HSE06 is a screened hybrid. A quadrupole coupling, as NMR sees it, is C_Q = eQV_zz/h, where V_zz is the largest principal value in size of the electric field gradient at the nucleus, with the atoms at rest and no spin. η is that tensor's asymmetry, from 0 to 1, and near 1 the sign of C_Q means little. Q is 2.85783 for ²H, −25.58 for ¹⁷O, 772 for ¹¹⁵In, 107 for ⁷¹Ga and 122 for ⁶⁷Zn, in mb (Pyykkö, Mol. Phys. 116, 1328, 2018), the last good to 8%. The cores are frozen, so their polarisation is left out. Semicore r²SCAN frees the s and p shells under the metals' d shells, with their _sv_GW potentials at 520 eV. In, Ga and Zn count as bonded to O within 2.65, 2.35 and 2.5 Å, and to H within 2.45, 2.2 and 2.25, and H to O within 1.3.", "film's_making": "The film is modelled by 8 cubic, periodic and stoichiometric cells of 162 atoms, with no surface and no hydrogen of their own. A learned potential cooled each from a melt, at 10 K/ps from 1,900 to 700 K, at no pressure. r²SCAN relaxed the cells to zero pressure, though a cube keeps a shear stress of about 1 GPa, and aged them: it put a vacancy (neutral, and +2) or a proton at each O, or a hydride beside each metal atom, relaxed, undid that and relaxed again, and kept any form that was over 0.04 eV lower with no O–O or metal–metal bond. A wider search can still find lower ones. A sputtered or ALD film isn't made so, and its structure may differ.", "known_errors": "Against PySCF's r²SCAN with all electrons in 11 small molecules, the gradients at In, Ga and Zn were on average 10 to 12% too small with the usual potentials, and 2 to 4% with semicore ones, which free the next s and p shells. With either they were about 4% too small at O, and 3% too large at H. In four cells of amorphous InGaZnO₄, semicore potentials raised In's by 10%, Ga's by 9% and Zn's by 4%. No value here is corrected for that. In five defects' cells with the usual potentials, a cutoff of 600 eV or four k-points moved an element's in r²SCAN by under 1% on average. No larger cell was tried, and no second code has repeated a film.", "lab_check": "Against seven measured couplings of Zn, Ga and O in crystalline oxides and hydroxides, r²SCAN's median miss was 20%, which misses our bar of 15%, LAK's 20% and HSE06's 18%. r²SCAN's were 20 to 26% too small at three Ga, 43% at the one Zn, and up to 17% too large at three O. With semicore potentials, which we tried afterwards, its median miss was 18%. We found none at In or H, or in a film.", "series": "Quadrupole couplings: perfect cells of amorphous Ga–Zn oxide (Ga:Zn = 1:1)", "cell": {"name": "cell 6", "atoms": "Ga36 Zn36 O90", "side_Å": 12.66, "film's_density_g/cm³": 5.17}, "⁷¹Ga": {"columns": "the atom (and its neighbours), its shortest and longest bonds in Å, C_Q in MHz in r²SCAN, LAK, HSE06 and semicore r²SCAN, and η in r²SCAN", "rows": ["0 (5 O) 1.84 2.20 22.3 22.5 23.2 24.2 0.56", "1 (4 O) 1.83 1.89 18.5 18.7 19.3 20.4 0.19", "2 (4 O) 1.82 1.90 -13.6 -13.7 -14.5 -14.9 0.59", "3 (4 O) 1.81 1.89 -15.9 -16.0 -16.8 -17.5 0.55", "4 (4 O) 1.82 1.90 24.7 24.7 25.7 27.0 0.55", "5 (4 O) 1.79 1.88 -19.6 -19.7 -20.6 -21.5 0.70", "6 (4 O) 1.80 1.92 -14.3 -14.2 -15.0 -15.4 0.83", "7 (4 O) 1.83 1.88 -11.1 -11.0 -11.4 -12.1 0.84", "8 (4 O) 1.83 1.88 10.8 10.8 11.3 11.2 0.58", "9 (4 O) 1.80 1.86 -10.5 -10.5 -11.1 -11.2 0.62", "10 (4 O) 1.80 1.94 27.1 27.0 28.1 29.3 0.65", "11 (4 O) 1.84 1.87 -11.5 -11.5 -11.9 -12.0 0.25", "12 (4 O) 1.84 1.89 12.2 12.2 12.5 13.6 0.99", "13 (4 O) 1.81 1.90 -14.8 -15.0 -15.6 -15.9 0.57", "14 (4 O) 1.79 1.92 -24.8 -24.9 -26.2 -27.4 0.33", "15 (4 O) 1.84 1.86 13.1 13.0 13.6 14.0 0.45", "16 (4 O) 1.83 1.86 -8.7 -8.7 -9.1 -9.6 0.77", "17 (4 O) 1.80 1.89 9.1 9.1 9.5 9.3 0.32", "18 (4 O) 1.81 1.87 13.5 13.4 14.0 14.8 0.34", "19 (4 O) 1.83 1.86 -8.6 -8.6 -9.0 -9.5 0.75", "20 (4 O) 1.82 1.89 14.8 14.7 15.5 16.5 0.41", "21 (4 O) 1.81 1.89 -20.7 -20.7 -21.6 -22.9 0.27", "22 (4 O) 1.83 1.88 -17.3 -17.3 -18.1 -19.2 0.89", "23 (4 O) 1.79 1.94 17.4 17.5 18.4 18.8 0.70", "24 (5 O) 1.85 2.02 -2.2 -2.1 -2.3 -2.6 0.81", "25 (4 O) 1.84 1.90 -14.8 -14.7 -15.4 -16.2 0.85", "26 (4 O) 1.86 1.92 -15.7 -15.8 -16.3 -17.5 0.83", "27 (5 O) 1.88 2.18 -16.7 -16.7 -17.4 -18.4 0.75", "28 (4 O) 1.78 1.92 27.8 28.0 28.6 29.9 0.56", "29 (4 O) 1.82 1.92 -18.1 -18.1 -19.0 -20.0 0.81", "30 (4 O) 1.79 1.86 -11.4 -11.5 -11.9 -12.6 0.88", "31 (4 O) 1.80 1.88 -10.7 -10.7 -11.4 -11.6 0.92", "32 (4 O) 1.84 1.87 -4.2 -4.3 -4.5 -4.5 0.67", "33 (5 O) 1.88 2.08 -12.9 -12.9 -13.2 -13.7 0.66", "34 (4 O) 1.82 1.89 15.6 15.7 16.4 17.3 0.25", "35 (4 O) 1.80 1.88 -14.6 -14.6 -15.4 -15.6 0.81"], "mean_size_of_C_Q_MHz": {"all": {"r²SCAN": 15.0, "LAK": 15.0, "HSE06": 15.7, "semicore r²SCAN": 16.3}, "the 32 with 4 O": {"r²SCAN": 15.2, "LAK": 15.2, "HSE06": 15.9, "semicore r²SCAN": 16.5}, "the 4 with 5 O": {"r²SCAN": 13.5, "LAK": 13.6, "HSE06": 14.0, "semicore r²SCAN": 14.7}}}, "⁶⁷Zn": {"columns": "the atom (and its neighbours), its shortest and longest bonds in Å, C_Q in MHz in r²SCAN, LAK, HSE06 and semicore r²SCAN, and η in r²SCAN", "rows": ["36 (4 O) 1.92 2.01 -14.0 -14.3 -14.4 -15.1 0.43", "37 (4 O) 1.91 2.04 -17.0 -17.1 -17.4 -17.1 0.62", "38 (4 O) 1.90 2.05 -22.4 -22.6 -23.4 -22.4 0.23", "39 (5 O) 1.91 2.28 13.2 13.6 13.5 13.4 0.92", "40 (4 O) 1.92 2.07 -21.1 -21.4 -21.8 -21.8 0.59", "41 (4 O) 1.88 2.12 26.2 26.6 26.8 27.5 0.83", "42 (4 O) 1.92 2.05 13.8 13.9 14.2 14.6 0.35", "43 (4 O) 1.90 1.99 -9.7 -9.8 -10.0 -9.9 0.67", "44 (4 O) 1.91 2.11 -15.3 -15.4 -15.9 -15.5 0.52", "45 (4 O) 1.92 2.03 24.6 24.9 24.8 26.1 0.19", "46 (4 O) 1.93 2.03 25.3 25.7 25.8 25.9 0.83", "47 (4 O) 1.95 2.06 7.4 7.5 7.4 7.9 0.03", "48 (4 O) 1.91 2.01 18.7 18.9 19.1 19.3 0.26", "49 (4 O) 1.92 2.09 21.1 21.4 21.6 21.7 0.89", "50 (4 O) 1.92 2.08 -15.4 -15.5 -15.8 -16.3 0.88", "51 (5 O) 1.95 2.33 16.3 16.5 16.5 17.1 0.31", "52 (4 O) 1.92 2.13 31.7 32.3 32.2 32.6 0.36", "53 (4 O) 1.90 2.09 19.2 19.5 19.6 19.2 0.73", "54 (4 O) 1.95 2.13 18.5 18.8 19.0 20.1 0.33", "55 (4 O) 1.93 1.97 26.3 26.7 26.6 26.4 0.18", "56 (4 O) 1.97 2.05 -14.4 -14.7 -15.0 -14.8 0.56", "57 (4 O) 1.89 2.02 20.1 20.6 20.7 20.7 0.49", "58 (4 O) 1.90 2.11 -26.5 -26.7 -27.7 -27.5 0.50", "59 (4 O) 1.91 2.13 26.9 27.4 27.6 28.0 0.93", "60 (4 O) 1.94 2.11 -20.8 -21.1 -21.7 -21.8 0.91", "61 (4 O) 1.94 2.06 -14.0 -14.2 -14.5 -15.1 0.61", "62 (4 O) 1.92 2.07 23.0 23.1 23.3 23.3 0.36", "63 (4 O) 1.93 2.05 18.9 19.2 19.2 19.6 0.40", "64 (4 O) 1.93 2.06 -17.6 -17.9 -18.3 -17.4 0.89", "65 (4 O) 1.91 2.22 30.2 30.5 30.8 31.1 0.68", "66 (3 O) 1.86 2.09 46.5 47.2 47.1 48.8 0.85", "67 (4 O) 1.95 2.11 35.1 35.8 35.2 36.7 0.08", "68 (4 O) 1.89 2.07 -23.3 -23.6 -24.3 -24.6 0.20", "69 (5 O) 1.98 2.18 -19.8 -20.2 -20.3 -20.9 0.90", "70 (4 O) 1.87 2.03 -22.8 -22.9 -24.1 -23.3 0.55", "71 (4 O) 1.87 1.99 -16.5 -16.6 -17.0 -16.6 0.35"], "mean_size_of_C_Q_MHz": {"all": {"r²SCAN": 20.9, "LAK": 21.2, "HSE06": 21.5, "semicore r²SCAN": 21.7}, "the 32 with 4 O": {"r²SCAN": 20.6, "LAK": 20.8, "HSE06": 21.1, "semicore r²SCAN": 21.2}, "the 3 with 5 O": {"r²SCAN": 16.4, "LAK": 16.8, "HSE06": 16.8, "semicore r²SCAN": 17.1}}}, "¹⁷O": {"columns": "the atom (and its neighbours), its shortest and longest bonds in Å, C_Q in MHz in r²SCAN, LAK, HSE06 and semicore r²SCAN, and η in r²SCAN", "rows": ["72 (GaZn3) 1.84 2.10 -1.47 -1.34 -1.62 -1.49 0.18", "73 (Ga2Zn) 1.84 1.99 5.08 4.71 5.28 5.09 0.73", "74 (Ga3) 1.86 1.99 5.66 5.33 5.84 5.68 0.45", "75 (GaZn2) 1.81 2.00 -2.62 -2.40 -2.80 -2.65 0.40", "76 (GaZn2) 1.80 1.95 4.73 4.40 4.91 4.73 0.34", "77 (GaZn2) 1.82 1.93 4.95 4.57 5.16 4.96 0.82", "78 (Ga3) 1.85 1.92 5.72 5.32 5.96 5.74 0.24", "79 (GaZn2) 1.79 1.92 5.24 4.90 5.41 5.25 0.77", "80 (Ga2Zn) 1.86 2.01 4.80 4.49 4.94 4.81 0.23", "81 (Ga2Zn) 1.83 1.93 4.23 3.87 4.40 4.25 0.72", "82 (GaZn2) 1.88 1.92 4.34 4.15 4.41 4.35 0.66", "83 (Ga2Zn) 1.83 2.03 4.58 4.29 4.72 4.58 0.94", "84 (Ga2Zn) 1.82 1.97 4.53 4.22 4.68 4.54 0.74", "85 (Ga2Zn) 1.86 1.97 5.22 4.82 5.42 5.24 0.45", "86 (Zn3) 1.90 1.93 3.34 3.14 3.44 3.34 0.67", "87 (GaZn2) 1.79 1.94 4.50 4.17 4.65 4.51 0.62", "88 (Ga2Zn) 1.85 1.99 4.74 4.46 4.87 4.75 0.34", "89 (Ga2Zn) 1.83 1.99 5.91 5.62 6.06 5.92 0.30", "90 (Ga2Zn2) 1.88 2.12 2.97 2.86 3.08 2.98 0.50", "91 (GaZn2) 1.84 2.01 2.51 2.40 2.58 2.51 0.77", "92 (GaZn2) 1.80 1.94 3.93 3.63 4.04 3.93 0.93", "93 (Ga2Zn) 1.87 1.99 5.93 5.55 6.11 5.93 0.07", "94 (GaZn3) 1.78 2.10 -2.40 -2.29 -2.55 -2.42 0.71", "95 (Ga2Zn) 1.83 2.07 4.98 4.70 5.15 4.99 0.62", "96 (Ga3) 1.87 1.89 5.33 5.01 5.52 5.35 0.53", "97 (GaZn2) 1.81 1.99 5.12 4.82 5.29 5.12 0.47", "98 (GaZn2) 1.80 1.95 4.83 4.53 4.99 4.83 0.44", "99 (Ga2Zn) 1.80 2.05 4.96 4.66 5.13 4.97 0.67", "100 (GaZn2) 1.82 1.95 5.49 5.21 5.62 5.49 0.50", "101 (Ga2Zn) 1.83 1.98 4.82 4.45 5.05 4.83 0.37", "102 (Ga2Zn) 1.83 2.01 4.73 4.40 4.90 4.74 0.95", "103 (Ga3) 1.86 1.90 5.74 5.43 5.90 5.75 0.53", "104 (Ga2Zn) 1.83 2.03 5.18 4.92 5.31 5.18 0.08", "105 (Ga2Zn) 1.81 1.93 4.78 4.36 5.01 4.80 0.68", "106 (Ga2Zn) 1.83 1.98 4.83 4.54 5.01 4.84 0.73", "107 (Ga2Zn) 1.80 1.95 5.00 4.60 5.23 5.01 0.75", "108 (GaZn2) 1.86 2.04 -3.57 -3.42 -3.70 -3.59 0.90", "109 (Ga3) 1.85 1.89 6.35 6.01 6.53 6.37 0.28", "110 (Ga3) 1.83 1.90 5.59 5.24 5.78 5.61 0.57", "111 (GaZn3) 1.82 2.13 3.12 2.97 3.24 3.12 0.84", "112 (Ga2Zn) 1.83 1.97 4.96 4.53 5.17 4.97 0.52", "113 (Ga2Zn) 1.82 1.95 6.36 5.93 6.54 6.37 0.14", "114 (GaZn3) 1.85 2.11 3.02 2.94 3.09 3.03 0.68", "115 (Ga2Zn2) 1.89 2.13 2.59 2.50 2.70 2.61 0.81", "116 (Ga2Zn) 1.80 2.02 4.38 4.12 4.47 4.38 0.93", "117 (GaZn3) 1.81 2.28 -4.25 -4.03 -4.41 -4.26 0.97", "118 (Ga2Zn) 1.84 1.96 4.60 4.27 4.81 4.62 0.23", "119 (Ga3) 1.86 1.92 5.56 5.21 5.75 5.57 0.32", "120 (GaZn2) 1.79 2.01 4.65 4.37 4.80 4.64 0.92", "121 (GaZn2) 1.84 1.92 5.03 4.84 5.16 5.03 0.54", "122 (GaZn2) 1.82 1.95 5.89 5.50 6.09 5.89 0.50", "123 (GaZn2) 1.79 1.97 5.83 5.50 5.96 5.83 0.75", "124 (Ga2Zn) 1.82 1.95 5.63 5.26 5.83 5.64 0.36", "125 (Ga2Zn) 1.88 1.92 3.66 3.41 3.81 3.67 0.43", "126 (GaZn2) 1.81 1.91 4.68 4.39 4.80 4.70 0.90", "127 (Zn4) 1.90 1.99 -2.33 -2.32 -2.33 -2.33 0.65", "128 (Ga2Zn2) 1.85 2.18 2.30 2.06 2.47 2.32 0.27", "129 (Ga2Zn) 1.85 2.11 5.03 4.80 5.13 5.04 0.47", "130 (Ga2Zn2) 1.83 2.33 2.95 -2.74 -3.11 2.96 1.00", "131 (GaZn3) 1.94 2.05 1.56 1.44 1.63 1.57 0.64", "132 (Ga2Zn2) 1.92 2.11 1.98 1.92 2.01 1.97 0.33", "133 (Ga3Zn) 1.88 2.18 3.65 3.44 3.74 3.65 0.65", "134 (GaZn2) 1.85 1.92 5.24 4.83 5.46 5.25 0.51", "135 (GaZn3) 1.90 1.98 2.72 2.53 2.82 2.73 0.53", "136 (Ga2Zn) 1.84 1.99 5.25 4.93 5.41 5.26 0.47", "137 (GaZn2) 1.80 1.95 4.19 3.93 4.34 4.19 0.58", "138 (GaZn3) 1.88 2.09 -2.65 -2.58 -2.74 -2.66 0.78", "139 (Ga2Zn) 1.84 1.97 3.86 3.59 3.96 3.86 0.94", "140 (Ga2Zn) 1.86 2.04 4.54 4.29 4.71 4.54 0.43", "141 (GaZn3) 1.84 2.13 -3.09 -2.95 -3.23 -3.11 0.78", "142 (GaZn2) 1.83 1.99 3.99 -3.71 4.17 3.99 0.98", "143 (Ga2Zn) 1.84 2.01 5.68 5.25 5.88 5.69 0.49", "144 (Ga2Zn) 1.84 1.98 5.16 4.84 5.36 5.17 0.42", "145 (GaZn3) 1.85 2.04 -1.83 -1.71 -1.94 -1.85 0.79", "146 (GaZn3) 1.86 2.08 -2.05 -2.02 -2.12 -2.07 0.31", "147 (Ga2Zn) 1.87 2.02 5.58 5.22 5.77 5.59 0.36", "148 (Ga3) 1.86 1.89 5.98 5.57 6.20 6.00 0.10", "149 (Ga3Zn) 1.83 2.20 -3.10 -2.99 -3.20 -3.12 0.72", "150 (Ga2Zn) 1.86 1.87 5.21 4.76 5.42 5.23 0.64", "151 (GaZn3) 1.89 2.10 -3.42 -3.29 -3.54 -3.43 0.90", "152 (Ga2Zn) 1.83 2.06 5.25 4.91 5.43 5.25 0.53", "153 (GaZn2) 1.82 2.00 5.41 5.00 5.60 5.41 0.85", "154 (GaZn3) 1.86 2.11 -2.85 -2.69 -2.99 -2.89 0.71", "155 (Ga2Zn) 1.84 1.95 4.44 4.10 4.62 4.45 0.27", "156 (GaZn2) 1.82 2.01 3.44 3.22 3.57 3.45 0.41", "157 (Ga3) 1.84 1.89 5.91 5.57 6.07 5.92 0.40", "158 (Zn4) 1.93 2.15 -3.38 -3.27 -3.46 -3.34 0.65", "159 (Ga2Zn) 1.85 1.97 4.52 4.16 4.70 4.53 0.32", "160 (GaZn3) 1.90 2.22 -2.21 -2.10 -2.33 -2.22 0.70", "161 (GaZn3) 1.83 2.09 -3.34 -3.16 -3.50 -3.36 0.32"], "mean_size_of_C_Q_MHz": {"all": {"r²SCAN": 4.32, "LAK": 4.05, "HSE06": 4.47, "semicore r²SCAN": 4.33}, "the 66 with 3 metals": {"r²SCAN": 4.91, "LAK": 4.59, "HSE06": 5.07, "semicore r²SCAN": 4.92}, "the 24 with 4 metals": {"r²SCAN": 2.72, "LAK": 2.59, "HSE06": 2.83, "semicore r²SCAN": 2.73}}}, "run_times": ["r²SCAN ground state, with core levels and field gradients, in VASP (162 atoms): 529 s on 16 vCPUs (AMD EPYC).", "LAK ground state, with core levels and field gradients, in VASP (162 atoms): 487 s on 16 vCPUs (Intel Xeon).", "HSE06 ground state, with core levels and field gradients, in VASP (162 atoms): 3,655 s on 16 vCPUs (Intel Xeon).", "semicore r²SCAN ground state, with core levels and field gradients, in VASP (162 atoms): 2,376 s on 16 vCPUs (Intel Xeon)."]}